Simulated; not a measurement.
{"title": "NH₂N(CH₃)₂(g) → NH₂* + N(CH₃)₂*, at two bonded surface atoms (bare In and bare N) on InN(10-10)", "sort": "dissociative adsorption", "process": "epitaxy on InN from the vapour, or its doping, pretreatment or contamination", "equation": "NH₂N(CH₃)₂(g) → NH₂* + N(CH₃)₂*", "surface": "InN(10-10): the unreconstructed m-plane. It is clean. The site is two bonded surface atoms (In and N), which are bare. In the equation, * marks a group on the surface.", "molecules": ["1,1-dimethylhydrazine"], "series": [{"series": "dissociative adsorption, as the reaction changes (crystal: InN; face: (10-10); cover of the other sites: none; at two bonded surface atoms (bare In and bare N))", "what_changes": "the reaction", "here": "NH₂N(CH₃)₂(g) → NH₂* + N(CH₃)₂*"}, {"series": "dissociative adsorption, as the crystal changes (reaction: NH₂N(CH₃)₂(g) → NH₂* + N(CH₃)₂*; face: (10-10); cover of the other sites: none; site: two bonded surface atoms)", "what_changes": "the crystal", "here": "InN, at two bonded surface atoms (bare In and bare N)"}, {"series": "dissociative adsorption, as the face changes (reaction: NH₂N(CH₃)₂(g) → NH₂* + N(CH₃)₂*; crystal: InN; cover of the other sites: none)", "what_changes": "the face", "here": "(10-10), at two bonded surface atoms (bare In and bare N)"}], "method": {"slab": "The slab has 6 atomic layers, and was built at the bulk's r²SCAN+rVV10 lattice constants. Its lowest two layers are held, as is the underside's ending of H. The top's reconstruction and cover were chosen, and weren't tested against others. For this record DFT relaxed all but the 48 held atoms of the slab's 112 (In₄₈N₄₈H₁₆), in a periodic cell of 14.15 by 11.41 Å at 90° (1.61 nm²) that is 25 Å high.", "dft": "Plane-wave PAW DFT in our DFT code, with a cutoff of 510 eV (around which the plane waves fade out), a 2×2 mesh of k-points shifted from Γ by 0.5 and 0.5 of a step, Gaussian smearing of 0.02 eV and a dipole correction. Each gas is one molecule in a box, at the same cutoff. Structures were converged on r²SCAN+rVV10's own forces, to 0.03 eV/Å unless a doubt says otherwise, by our optimiser, in which a learned potential only chooses the next point. Each energy is then a single point with a search for lower electronic states, magnetic ones included. The values in HSE06-D3(BJ), rev-vdW-DF2 and RPBE are such single points on r²SCAN+rVV10's structures, and not those methods' own minima or saddles. RPBE has no dispersion term, so can put a state that dispersion binds, as it does a large adsorbed molecule, far too high.", "search": "Paths were searched with the potential PET-MAD (PET-MAD-S 1.6, learned from r²SCAN without spin), with D3(BJ) added. From 2 choices of reacting atoms it relaxed 105 poses with the bonds half made, tried to climb from 13 of them to saddles, and drove the bonds from 10 other starts, and found 4 paths, repeats included. The choices were of these sorts: NH₂ goes to the In atom and N(CH₃)₂ to the N atom; NH₂ goes to the N atom and N(CH₃)₂ to the In atom. 3 of the lowest paths were then tried in DFT. The record gives one that runs downhill from the gas if there is one, and otherwise the lowest, preferring those without side reactions. Each saddle has a negative curvature in DFT, and was followed down on both sides. A lower path, or another reaction altogether, may exist. Any barrier between the gas and the path's start wasn't searched for in DFT.", "zero_point_terms": "They are harmonic, from the vibrations of 18 atoms at and around the reacting bonds, with all the others held. Each is for r²SCAN+rVV10's own states, and needn't suit a method whose value is between others.", "warnings": "The optimiser's points go through the program's interface for dynamics, which can warn of a trajectory's energy whenever the search jumps to an unrelated structure. A real change of electronic state at a given structure shows against its single point, and is then listed as a doubt."}, "known_errors": ["This sort of step missed our check against measurements. Against 3 measured activation energies of hydrides' and HCl's sticking on Si(001) and Ge(001), with zero-point terms added and the lowest of our mechanisms for each, r²SCAN+rVV10 was off by 0.33 eV on average (98% of their mean size), and too low in each. On the same structures the error was 0.26 eV (77%) in HSE06-D3(BJ), 0.21 eV (62%) in rev-vdW-DF2, 0.19 eV (57%) in RPBE. An apparent activation energy of sticking is only a rough measure of the saddle's energy from the gas.", "In 94 random steps of this kind, a second search with two to four times the tries found a path more than 0.1 eV lower, or one with no barrier, in 6, where barriers averaged 1.0 eV. Six slower ones hadn't ended, and neither search can find a mechanism that wasn't among its routes.", "On our structures, mostly of non-metals, VASP's single points repeated 133 of r²SCAN+rVV10's barriers to 0.008 eV on average (1% of their mean size), and 159 reaction energies to 0.012 eV (1%). A finer k-mesh moved such values by under 0.01 eV on average (under 1%), and by 0.17 eV at most.", "Energies are electronic ones, extrapolated to no smearing, with no zero-point, thermal or entropy terms and no spin–orbit coupling. They hold for this slab and coverage, and the slab's size wasn't varied for this case."], "doubts": ["Some of these results are doubtful; see the notes after them."], "reacting_bonds": {"site_and_mechanism": "NH₂ goes to the In atom and N(CH₃)₂ to the N atom", "bonds_to_form": ["N113–In2", "N114–N6"], "bonds_to_break": ["N113–N114"]}, "outcome": "One saddle was found on the path.", "values": [{"quantity": "barrier", "definition": "The energy of the saddle less that of the adsorbed complex. The path itself starts 2.30 eV above the latter, and no barrier between those two was calculated.", "eV": {"r²SCAN+rVV10": 2.53, "HSE06-D3(BJ)": 2.8, "rev-vdW-DF2": 2.14, "RPBE": 2.4}, "agreement": "The slab's 3 methods with dispersion span 0.66 eV, or 26% of r²SCAN+rVV10's value.", "zero_point_term_to_add_eV": {"r²SCAN+rVV10": -0.06}}, {"quantity": "saddle's energy from the gas", "definition": "The energy of the saddle less that of the reactants apart. It's negative where the saddle lies below the gas's level.", "eV": {"r²SCAN+rVV10": 0.46, "HSE06-D3(BJ)": 0.79, "rev-vdW-DF2": 0.31, "RPBE": 1.51}, "agreement": "The slab's 3 methods with dispersion agree on the sign, and span 0.48 eV, or 104% of r²SCAN+rVV10's value. RPBE, without dispersion, has the same sign as r²SCAN+rVV10.", "zero_point_term_to_add_eV": {"r²SCAN+rVV10": 0.03}}, {"quantity": "reverse barrier", "definition": "The energy of the saddle less that of the path's end.", "eV": {"r²SCAN+rVV10": 2.8, "HSE06-D3(BJ)": 3.03, "rev-vdW-DF2": 2.37, "RPBE": 2.55}, "agreement": "The slab's 3 methods with dispersion span 0.66 eV, or 24% of r²SCAN+rVV10's value.", "zero_point_term_to_add_eV": {"r²SCAN+rVV10": 0.03}}, {"quantity": "adsorption energy", "definition": "The energy of the adsorbed complex less that of the reactants apart. It's negative where the gas binds, before it reacts. Only places near the reacting sites were searched.", "eV": {"r²SCAN+rVV10": -2.07, "HSE06-D3(BJ)": -2.01, "rev-vdW-DF2": -1.83, "RPBE": -0.89}, "agreement": "The slab's 3 methods with dispersion agree on the sign, and span 0.24 eV, or 12% of r²SCAN+rVV10's value. RPBE, without dispersion, has the same sign as r²SCAN+rVV10.", "zero_point_term_to_add_eV": {"r²SCAN+rVV10": 0.09}}, {"quantity": "reaction energy", "definition": "The energy of the path's end less that of the reactants apart. It's negative where the step releases energy. The product is the minimum in which this path ends, and may not be the lowest.", "eV": {"r²SCAN+rVV10": -2.34, "HSE06-D3(BJ)": -2.24, "rev-vdW-DF2": -2.06, "RPBE": -1.04}, "agreement": "The slab's 3 methods with dispersion agree on the sign, and span 0.28 eV, or 12% of r²SCAN+rVV10's value. RPBE, without dispersion, has the same sign as r²SCAN+rVV10.", "zero_point_term_to_add_eV": {"r²SCAN+rVV10": 0.0}}, {"quantity": "reaction energy to the lowest product found", "definition": "The same equation's energy, to the lowest product of a separate search over sites and conformers, which a learned potential proposed and DFT relaxed. No path to that product was calculated. This case's series take this value. Its route or site, before it relaxed: NH₂ goes to the In atom and N(CH₃)₂ to the N atom. In it In2 is bonded to N22, N23, N113 and N6; N6 is bonded to N114, In27, In26 and In2; N113 is bonded to H124, H123, In2 and In1; N114 is bonded to C115, C119 and N6.", "eV": {"r²SCAN+rVV10": -2.59, "HSE06-D3(BJ)": -2.46, "rev-vdW-DF2": -2.35, "RPBE": -1.32}, "agreement": "The slab's 3 methods with dispersion agree on the sign, and span 0.24 eV, or 9% of r²SCAN+rVV10's value. RPBE, without dispersion, has the same sign as r²SCAN+rVV10."}], "rate_constants": {"about": "log₁₀ of rates in s⁻¹ over one saddle at one site, by harmonic transition-state theory. Each takes its method's energies, and r²SCAN+rVV10's quantum vibrations of the atoms that the zero-point terms cover, with those under 50 cm⁻¹ raised to that. The spread is that of the methods with dispersion. It isn't the whole error, since tunnelling, other paths, anharmonic motion and the other atoms' entropy are left out. None is given where a barrier is too low for the theory, or from a molecule that the method binds by under 3kT. They haven't been checked against measurements, and aren't rates of growth or etching.", "tables": [{"of": "From the gas over the saddle. It's for a free site and an ideal gas at 1 Torr, and holds while adsorbed molecules mostly desorb again. None is given where they would mostly fill the site.", "rates": [{"celsius": 400, "log10_per_second": {"r²SCAN+rVV10": null, "HSE06-D3(BJ)": null, "rev-vdW-DF2": -2.8, "RPBE": -11.8}}, {"celsius": 550, "log10_per_second": {"r²SCAN+rVV10": -3.2, "HSE06-D3(BJ)": -5.2, "rev-vdW-DF2": -2.2, "RPBE": -9.6}, "spread_in_decades": 3.0}, {"celsius": 700, "log10_per_second": {"r²SCAN+rVV10": -2.6, "HSE06-D3(BJ)": -4.3, "rev-vdW-DF2": -1.8, "RPBE": -8.0}, "spread_in_decades": 2.5}]}, {"of": "From the adsorbed complex over the saddle. The molecule can desorb instead, so this doesn't rank gases by how readily they react.", "rates": [{"celsius": 400, "log10_per_second": {"r²SCAN+rVV10": -5.6, "HSE06-D3(BJ)": -7.6, "rev-vdW-DF2": -2.7, "RPBE": -4.6}, "spread_in_decades": 4.9}, {"celsius": 550, "log10_per_second": {"r²SCAN+rVV10": -2.2, "HSE06-D3(BJ)": -3.8, "rev-vdW-DF2": 0.2, "RPBE": -1.4}, "spread_in_decades": 4.0}, {"celsius": 700, "log10_per_second": {"r²SCAN+rVV10": 0.2, "HSE06-D3(BJ)": -1.2, "rev-vdW-DF2": 2.2, "RPBE": 0.9}, "spread_in_decades": 3.4}]}, {"of": "Backwards from the path's end over the saddle.", "rates": [{"celsius": 400, "log10_per_second": {"r²SCAN+rVV10": -8.4, "HSE06-D3(BJ)": -10.1, "rev-vdW-DF2": -5.2, "RPBE": -6.5}, "spread_in_decades": 4.9}, {"celsius": 550, "log10_per_second": {"r²SCAN+rVV10": -4.6, "HSE06-D3(BJ)": -5.9, "rev-vdW-DF2": -1.9, "RPBE": -3.0}, "spread_in_decades": 4.0}, {"celsius": 700, "log10_per_second": {"r²SCAN+rVV10": -1.9, "HSE06-D3(BJ)": -3.0, "rev-vdW-DF2": 0.4, "RPBE": -0.5}, "spread_in_decades": 3.4}]}]}, "notes": ["HSE06-D3(BJ)'s values are less sure, since the program warned of the saddle (gap may close)."], "states": {"about": "All of these are r²SCAN+rVV10's, unless a key names another method. An atom's number is its place in the cell, and a bonded neighbour is any atom within about 1.3 times the sum of the covalent radii, which at a saddle can be a mere contact. Energies count from the surface before the step, with any arriving gas far away. An imaginary wavenumber is from DFT's curvature along a direction that the optimiser's model gave, so its size is a lower limit. A slab's gap and edges are those of the whole thin slab at its k-points, surface states and underside included, so they aren't the material's own. Those points omit Γ, so they can overstate even the slab's gap, and serve only to compare states. Where a molecule has no bound empty level, its LUMO is a state of its box. The dipole is the whole cell's, and is positive where its positive end is on top.", "in_order": [{"state": "the surface before the step", "is": "a minimum", "bonded_neighbours_Å": {"In2": "N6 2.04, N23 2.12, N22 2.12", "N6": "In2 2.04, In27 2.10, In26 2.11"}, "bader_charges_e": {"In2": 1.42, "N6": -1.45}, "gap_eV": {"r²SCAN+rVV10": 1.18, "HSE06-D3(BJ)": 1.8}, "band_edges_from_the_vacuum_eV": {"r²SCAN+rVV10": {"highest_filled": -5.43, "lowest_empty": -4.24}, "HSE06-D3(BJ)": {"highest_filled": -5.75, "lowest_empty": -3.95}}, "dipole_e_Å": 0.51}, {"state": "the arriving gas", "is": "a molecule of C₂H₈N₂", "lengths_Å": {"N113–N114": 1.43}, "bonded_neighbours_Å": {"N113": "H123 1.01, H124 1.03, N114 1.43", "N114": "N113 1.43, C115 1.45, C119 1.45"}, "bader_charges_e": {"N113": -0.68, "N114": -0.69}, "homo_lumo_gap_eV": {"r²SCAN+rVV10": 5.11, "HSE06-D3(BJ)": 5.56}}, {"state": "the adsorbed complex", "is": "a minimum off the path, the lowest that was found with the gas whole, which may lie at another site", "energy_eV": -2.07, "lengths_Å": {"N113–N114": 1.45, "N113–In2": 2.37, "N114–In1": 2.55}, "bonded_neighbours_Å": {"In1": "N5 2.07, N22 2.13, N21 2.15, N114 2.55", "In2": "N6 2.07, N23 2.14, N22 2.15, N113 2.37", "N113": "H123 1.02, H124 1.04, N114 1.45, In2 2.37", "N114": "N113 1.45, C119 1.47, C115 1.47, In1 2.55"}, "bader_charges_e": {"In1": 1.5, "In2": 1.52, "N113": -0.79, "N114": -0.75, "sum over the atoms from the gas": 0.12}, "gap_eV": {"r²SCAN+rVV10": 1.15, "HSE06-D3(BJ)": 1.78}, "dipole_e_Å": 1.3, "other_bonds_since_the_reactants": "In1–N114 formed"}, {"state": "the path's start", "is": "a minimum", "energy_eV": 0.23, "lengths_Å": {"N113–In2": 2.9, "N114–N6": 1.45, "N113–N114": 1.46}}, {"state": "the saddle", "is": "a saddle", "energy_eV": 0.46, "lengths_Å": {"N113–In2": 2.33, "N114–N6": 1.38, "N113–N114": 1.69}, "angles_deg": {"N114–N113–In2": 90, "N113–N114–N6": 107}, "imaginary_wavenumber_per_cm": 522, "bonded_neighbours_Å": {"In2": "N22 2.06, N23 2.07, N6 2.32, N113 2.33", "N6": "N114 1.38, In27 2.29, In26 2.31, In2 2.32", "N113": "H124 1.02, H123 1.02, N114 1.69, In2 2.33", "N114": "N6 1.38, N113 1.69, C115 1.49, C119 1.49"}, "bader_charges_e": {"In2": 1.54, "N6": -0.92, "N113": -0.84, "N114": -0.43, "sum over the atoms from the gas": 0.39}, "gap_eV": {"r²SCAN+rVV10": 0.45, "HSE06-D3(BJ)": 0.64}, "dipole_e_Å": 1.73}, {"state": "the path's end", "is": "a minimum", "energy_eV": -2.34, "lengths_Å": {"N113–In2": 2.23, "N114–N6": 1.45, "N113–N114": 3.12}, "bonded_neighbours_Å": {"In2": "N22 2.12, N23 2.16, N6 2.21, N113 2.23", "N6": "N114 1.45, In2 2.21, In27 2.22, In26 2.23", "N113": "H123 1.02, H124 1.02, In2 2.23, In1 2.31", "N114": "C115 1.43, C119 1.45, N6 1.45"}, "bader_charges_e": {"In2": 1.58, "N6": -1.0, "N113": -1.24, "N114": -0.74, "sum over the atoms from the gas": -0.51}, "gap_eV": {"r²SCAN+rVV10": 1.08, "HSE06-D3(BJ)": 1.73}, "dipole_e_Å": 1.03, "other_bonds_since_the_reactants": "In1–N113 formed"}]}, "structures": {"about": "Positions in Å of the reacting groups and the atoms that hold them, with the vacuum along +z. The slab is periodic in its plane, so two bonded atoms may be printed a cell apart. The minima and saddles are r²SCAN+rVV10's.", "the path's start": "In1 1.73 3.00 14.59; In2 5.35 2.69 14.61; N6 5.30 4.91 14.94; N22 3.50 2.16 13.79; N23 7.14 2.14 13.73; In26 3.45 5.71 13.84; In27 7.14 5.70 13.78; N113 6.54 4.19 16.78; N114 5.43 5.05 16.37; C115 4.21 4.57 17.09; H116 3.33 5.07 16.67; H117 4.13 3.50 16.92; H118 4.33 4.76 18.16; C119 5.68 6.46 16.80; H120 4.81 7.06 16.51; H121 5.81 6.49 17.88; H122 6.59 6.81 16.30; H123 7.39 4.58 16.31; H124 6.65 4.28 17.79", "the saddle": "In1 1.72 2.98 14.58; In2 5.30 2.69 14.61; N6 5.33 4.98 14.94; N22 3.49 2.14 13.78; N23 7.12 2.15 13.77; In26 3.44 5.71 13.80; In27 7.17 5.71 13.79; N113 5.49 3.39 16.82; N114 5.35 5.00 16.32; C115 4.10 5.48 16.97; H116 4.03 6.55 16.72; H117 3.23 4.98 16.53; H118 4.18 5.36 18.04; C119 6.52 5.69 16.93; H120 6.42 6.75 16.67; H121 6.48 5.57 18.01; H122 7.45 5.31 16.49; H123 6.42 3.30 17.21; H124 4.82 3.22 17.57", "the path's end": "In1 1.93 2.91 14.81; In2 5.13 2.73 14.78; N6 5.27 4.93 14.94; N22 3.50 2.11 13.57; N23 7.00 2.16 13.87; In26 3.47 5.64 13.81; In27 7.08 5.67 13.89; N113 3.58 2.44 16.36; N114 5.14 5.14 16.37; C115 4.67 6.44 16.73; H116 5.38 7.26 16.41; H117 3.69 6.63 16.30; H118 4.59 6.51 17.82; C119 6.35 4.79 17.08; H120 7.23 5.37 16.76; H121 6.19 4.92 18.15; H122 6.59 3.73 16.90; H123 3.63 3.09 17.14; H124 3.55 1.49 16.73"}, "notes_on_the_results": {"doubts": ["In at least one state a carrier lies partly on the slab's held underside, so the energies may differ from a thick crystal's.", "The path's start lies 2.30 eV above the adsorbed complex. No path up to it was converged, so a higher saddle may lie there. Or a much easier way may start from that complex."]}, "run_times": ["relaxations with the learned potential PET-MAD and D3(BJ) (112 atoms): 45 s on 8 vCPUs (AMD EPYC).", "search for the step's paths with the learned potential PET-MAD and D3(BJ) (124 atoms): 4,300 s on 16 vCPUs (AMD EPYC).", "r²SCAN+rVV10 relaxation in our DFT code, with the learned potential PET-MAD choosing the steps, 7 runs (112 to 124 atoms): 50 to 202 s each on 16 vCPUs (AMD EPYC, Intel Xeon).", "r²SCAN+rVV10 single point in our DFT code, with a search for lower electronic states, 10 runs (112 to 124 atoms): 121 to 498 s each on 16 vCPUs (AMD EPYC, AMD EPYC 9755, Intel Xeon, Intel Xeon 6975P-C).", "r²SCAN+rVV10 relaxation of a molecule in our DFT code, with the learned potential PET-MAD choosing the steps (12 atoms): 45 s on 8 vCPUs (AMD EPYC).", "r²SCAN+rVV10 single point of a molecule in our DFT code, with a search for lower electronic states (12 atoms): 26 s on 8 vCPUs (AMD EPYC).", "r²SCAN+rVV10 search for saddles and their ends in our DFT code, with the learned potential PET-MAD choosing the steps (124 atoms): 4,033 s on 16 vCPUs (Intel Xeon).", "search for the lowest product with the learned potential PET-MAD and D3(BJ) (124 atoms): 288 s on 16 vCPUs (Intel Xeon).", "rev-vdW-DF2 single point in our DFT code, with a search for lower electronic states, 2 runs (112 to 124 atoms): 107 to 136 s each on 16 vCPUs (AMD EPYC).", "RPBE single point in our DFT code, with a search for lower electronic states, 2 runs (112 to 124 atoms): 62 to 125 s each on 16 vCPUs (AMD EPYC).", "HSE06-D3(BJ) single point in our DFT code, with a search for lower electronic states (124 atoms): 34 s on one H100.", "rev-vdW-DF2 single point of a molecule in our DFT code, with a search for lower electronic states (12 atoms): 26 s on 8 vCPUs (Intel Xeon).", "RPBE single point of a molecule in our DFT code, with a search for lower electronic states (12 atoms): 37 s on 8 vCPUs (Intel Xeon).", "HSE06-D3(BJ) single point of a molecule in our DFT code, with a search for lower electronic states (12 atoms): 33 s on 8 vCPUs (Intel Xeon).", "HSE06-D3(BJ) single point in our DFT code, with a search for lower electronic states (112 atoms): 29 s on one H200.", "rev-vdW-DF2 single points on 3 structures in our DFT code, with a search for lower electronic states (124 atoms): 770 s on 16 vCPUs (AMD EPYC 9755).", "RPBE single points on 3 structures in our DFT code, with a search for lower electronic states (124 atoms): 598 s on 16 vCPUs (Intel Xeon).", "HSE06-D3(BJ) single points on 3 structures in our DFT code, with a search for lower electronic states (124 atoms): 103 s on one H100.", "r²SCAN+rVV10 force constants by finite differences in our DFT code, 4 runs (112 to 124 atoms): 475 to 9,400 s each on 16 vCPUs (AMD EPYC, Intel Xeon).", "r²SCAN+rVV10 force constants by finite differences in our DFT code (12 atoms): 268 s on 8 vCPUs (Intel Xeon)."]}